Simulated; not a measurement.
{"property": "binding energies and charge levels of a defect pair", "host": "α-Al₂O₃", "formula": "Al2O3", "space_group": "R-3c", "defect": "Si on a site of Al next to Zr on a site of Al", "symbol": "Si_Al–Zr_Al", "method": "The defects' values and the gaps are calculated by DFT, and not measured. The main ones are the hybrid HSE06's, with PBE0's and r²SCAN's beside them where those were obtained. The program is the DFT code, a plane-wave PAW code, at 420 eV, with one mean-value k-point in each supercell. In every functional the cell is held at r²SCAN's lattice, and the host's sites and the distances between them are r²SCAN's. At each charge r²SCAN relaxed many starts in the small cell (sites, bonds made or broken, spins and random moves), and the best of those in the main cell. HSE06 then relaxed the best few at the charges that might be stable, with further starts where a carrier might settle on one atom. PBE0, whose gap is wider, relaxed HSE06's lowest states again. Charged cells have Kumagai and Oba's correction (Phys. Rev. B 89, 195205), by our own code, with the static permittivity. Band edges are the perfect crystal's in the same functional, a hybrid's from a coarse mesh plus r²SCAN's change to a fine one, and they aren't shifted to the measured gap. As a check of the size, r²SCAN's lowest structures were relaxed again in the large cell. There is no spin–orbit coupling, dispersion term or vibrational energy. Each run's spin is collinear and fixed. Open shells with no net spin were tried only on dangling bonds in a covalent crystal, or where some moments had turned over by themselves. Holes on separate anions were mostly tried only with parallel spins, so their net spin is undecided.", "known_error": "Against 60 measured levels of pairs, most of them in Si and none a deep one in an oxide, this method's HSE06 missed by 0.09 eV on average and by at most 0.42, so close levels or spins may be in the wrong order, and 14 of the 60 came out metastable or at or beyond a band's edge. Against 18 measured binding energies HSE06 missed by 0.21 eV on average and by at most 0.74, nearly always binding too strongly. Other functionals' values weren't checked against measurements. Levels in wide-gap oxides and nitrides are probably less sure, since they move with the share of exact exchange. The large cell moved about 95% of r²SCAN's levels and bindings by 0.09 eV or less, though it tends to move a layered host's further. Searching 61 defects again, with three times the random moves, found a lower state in HSE06 for 5 of them, by 0.2 to 0.5 eV, and at 7 of 183 stable charges.", "definitions": "The two parts are nearest neighbours of their kinds of site, and an interstitial lies beside its partner or on an atom beside it. A binding energy is the separate parts' energy less the pair's, so it's positive where they attract. At a fixed charge the parts share it in the cheapest way that their counted states allow, which may leave a hole (h⁺) or an electron (e⁻) to the crystal. At a given Fermi level each has its own stable charge, and electrons come and go at that level. A neutral defect is the lowest of its neutral state and its charged ones with their carriers given to the crystal, at the band's edge or self-trapped. Each charge has the lowest sites, shape and spin that were found for it, so a level may join states on unlike sites. Levels are thermodynamic. Stable charges, structures and unlabelled values are HSE06's. A level at or just beyond an edge is of a localised state, and may lie inside the real gap, above all where HSE06's is too narrow. Another functional's values are for the same charges, from its own valence band, and may lie outside its own gap. They're left out where no such state was obtained in it, or its lowest isn't counted. A state isn't counted if a carrier has over 30% of its weight spread on the far half of the atoms, so shallow, hydrogen-like levels are missing, and such a donor or acceptor shows as charged across the gap. Nor is one in which the host breaks down at an extreme charge, by joining its anions with more holes than the parts bring or by further atoms leaving their sites, though most that have a milder charge's shape do count, as do most pairs with v_O at +2. Such states weren't searched in full. A state's energy is its cell's less the perfect cell's, with its electrons exchanged at the valence band's top and no reservoir for its atoms. Its nearest atoms are in Å from its middle. An atom's moment is the spin in its share of the cell, which can be a neighbour's dangling bond's. A small v is a vacancy.", "notes_with_values_in_HSE06_unless_they_name_another_method": ["Some of these results are doubtful; see the notes after them."], "band_gap_eV": {"HSE06": 8.11, "PBE0": 8.86, "r2SCAN": 7.14}, "binding_energies": {"at_fixed_charge": [{"reaction": "Si_Al(+1) + Zr_Al(+1) → Si_Al–Zr_Al(+2)", "binding_eV": {"HSE06": -0.35, "PBE0": -0.35, "r2SCAN": -0.34, "r2SCAN_in_the_large_cell": -0.34}}, {"reaction": "Si_Al(+1) + Zr_Al(-1) → Si_Al–Zr_Al(0)", "binding_eV": {"HSE06": 2.36, "PBE0": 2.37, "r2SCAN": 2.41, "r2SCAN_in_the_large_cell": 2.41}}, {"reaction": "Si_Al(-1) + Zr_Al(-1) → Si_Al–Zr_Al(-2)", "binding_eV": {"HSE06": 1.7, "PBE0": 1.7, "r2SCAN": 1.72, "r2SCAN_in_the_large_cell": 1.83}}, {"reaction": "Si_Al(-2) + Zr_Al(-1) → Si_Al–Zr_Al(-3)", "binding_eV": {"HSE06": 1.76, "PBE0": 1.76, "r2SCAN": 1.81, "r2SCAN_in_the_large_cell": 1.82}}, {"reaction": "Si_Al(-3) + Zr_Al(-1) → Si_Al–Zr_Al(-4)", "binding_eV": {"HSE06": 1.92, "PBE0": 1.92, "r2SCAN": 2.07}}], "by_fermi_level_in_HSE06": [{"fermi_level": "the valence band's top", "reaction": "Si_Al(+1) + Zr_Al(+1) → Si_Al–Zr_Al(+2)", "binding_eV": {"HSE06": -0.35}}, {"fermi_level": "mid-gap", "reaction": "Si_Al(+1) + Zr_Al(+1) → Si_Al–Zr_Al(+2)", "binding_eV": {"HSE06": -0.35}}, {"fermi_level": "the conduction band's bottom", "reaction": "Si_Al(-3) + Zr_Al(-1) → Si_Al–Zr_Al(-4)", "binding_eV": {"HSE06": 1.92}}], "between_neutral_defects_in_HSE06": {"binding_eV": {"HSE06": 2.64}, "with_their_carriers_in_the_crystal": []}, "further_apart_in_r2SCAN": {"charge": 2, "about": "Some pairings beyond nearest neighbours, on the nearest pair's kinds of site, each relaxed once at its spin, with no search. A negative energy means that it's bound more strongly.", "pairings": [{"sites_apart_Å": 3.85, "energy_above_the_nearest_pair_eV": {"r2SCAN": 0.05}}]}}, "stable_charges_in_HSE06": [2, 0, -2, -3, -4], "charge_transition_levels": [{"transition": "(+2/0)", "above_valence_band_eV": {"HSE06": 5.4, "PBE0": 5.79, "r2SCAN": 4.62, "r2SCAN_in_the_large_cell": 4.61}, "below_conduction_band_in_HSE06_eV": 2.7}, {"transition": "(0/-2)", "above_valence_band_eV": {"HSE06": 7.37, "PBE0": 7.76, "r2SCAN": 6.63, "r2SCAN_in_the_large_cell": 6.58}, "below_conduction_band_in_HSE06_eV": 0.73}, {"transition": "(-2/-3)", "above_valence_band_eV": {"HSE06": 7.68, "PBE0": 8.06, "r2SCAN": 6.81, "r2SCAN_in_the_large_cell": 6.85}, "below_conduction_band_in_HSE06_eV": 0.43}, {"transition": "(-3/-4)", "above_valence_band_eV": {"HSE06": 7.73, "PBE0": 8.11, "r2SCAN": 7.02}, "below_conduction_band_in_HSE06_eV": 0.38}], "levels_of_metastable_charges_between": [{"transition": "(+2/+1)", "above_valence_band_eV": {"HSE06": 5.56, "r2SCAN": 4.84}, "below_conduction_band_in_HSE06_eV": 2.54}, {"transition": "(+1/0)", "above_valence_band_eV": {"HSE06": 5.24, "r2SCAN": 4.39}, "below_conduction_band_in_HSE06_eV": 2.86}, {"transition": "(0/-1)", "above_valence_band_eV": {"HSE06": 7.4, "PBE0": 7.79, "r2SCAN": 6.66, "r2SCAN_in_the_large_cell": 6.66}, "below_conduction_band_in_HSE06_eV": 0.71}, {"transition": "(-1/-2)", "above_valence_band_eV": {"HSE06": 7.34, "PBE0": 7.73, "r2SCAN": 6.59, "r2SCAN_in_the_large_cell": 6.5}, "below_conduction_band_in_HSE06_eV": 0.76}], "parts_alone": {"Si_Al": {"stable_charges_in_HSE06": [1, -1, -2, -3], "charge_transition_levels": [{"transition": "(+1/-1)", "above_valence_band_eV": {"HSE06": 7.04, "PBE0": 7.43, "r2SCAN": 6.29, "r2SCAN_in_the_large_cell": 6.29}, "below_conduction_band_in_HSE06_eV": 1.06}, {"transition": "(-1/-2)", "above_valence_band_eV": {"HSE06": 7.74, "PBE0": 8.12, "r2SCAN": 6.89, "r2SCAN_in_the_large_cell": 6.83}, "below_conduction_band_in_HSE06_eV": 0.37}, {"transition": "(-2/-3)", "above_valence_band_eV": {"HSE06": 7.89, "PBE0": 8.27, "r2SCAN": 7.28, "r2SCAN_in_the_large_cell": 7.34}, "below_conduction_band_in_HSE06_eV": 0.22}], "levels_of_metastable_charges_between": [{"transition": "(+1/0)", "above_valence_band_eV": {"HSE06": 7.66, "r2SCAN": 6.78}, "below_conduction_band_in_HSE06_eV": 0.45}, {"transition": "(0/-1)", "above_valence_band_eV": {"HSE06": 6.43, "r2SCAN": 5.79}, "below_conduction_band_in_HSE06_eV": 1.68}]}, "Zr_Al": {"stable_charges_in_HSE06": [1, 0, -1], "charge_transition_levels": [{"transition": "(+1/0)", "above_valence_band_eV": {"HSE06": 6.14, "PBE0": 6.52, "r2SCAN": 5.41, "r2SCAN_in_the_large_cell": 5.41}, "below_conduction_band_in_HSE06_eV": 1.97}, {"transition": "(0/-1)", "above_valence_band_eV": {"HSE06": 7.37, "PBE0": 7.77, "r2SCAN": 6.57, "r2SCAN_in_the_large_cell": 6.56}, "below_conduction_band_in_HSE06_eV": 0.73}]}}, "states": [{"method": "HSE06", "charge": 2, "stable_for_fermi_levels_eV": [0.0, 5.4], "net_spin_μB": 0, "structure": "One Si lies on a 6-fold site of Al, with 6 O at 1.76 to 1.87 Å. One Zr lies on a 6-fold site of Al, with 6 O at 1.96 to 2.22 Å. Those two atoms are 3.67 Å apart.", "energy_eV": {"HSE06": -3751.43}, "of_which_Kumagai_Oba_correction_eV": 0.97, "nearest_atoms": ["Si 1.20 0.70 -1.20", "Zr -1.20 -0.70 1.20", "O 1.89 2.07 -0.34", "O 2.04 -0.61 -0.35", "O -0.37 0.64 -0.36", "O 2.59 0.69 -2.41", "O 0.48 1.91 -2.42", "O 0.48 -0.53 -2.42", "O -2.19 -2.23 1.91", "O 0.64 -0.78 1.90", "O -2.01 0.96 1.89", "O -2.67 -0.70 -0.33", "O -0.41 -1.96 -0.33"], "next_state_found": {"method": "HSE06", "higher_by_eV": {"HSE06": 0.05}, "net_spin_μB": 0, "structure": "One Zr lies on a 6-fold site of Al, with 6 O at 1.97 to 2.14 Å. One Si lies on a 6-fold site of Al, with 6 O at 1.74 to 1.89 Å. Those two atoms are 3.45 Å apart."}}, {"method": "HSE06", "charge": 1, "stable_for_fermi_levels_eV": null, "net_spin_μB": 1, "structure": "One Si lies on a 6-fold site of Al, with 6 O at 1.69 to 1.91 Å. One Zr lies on a 6-fold site of Al, with 6 O at 1.99 to 2.19 Å. Those two atoms are 3.31 Å apart. Its largest moments, in μB, are 0.67 on Zr.", "energy_eV": {"HSE06": -3745.867}, "of_which_Kumagai_Oba_correction_eV": 0.323}, {"method": "HSE06", "charge": 0, "stable_for_fermi_levels_eV": [5.4, 7.37], "net_spin_μB": 0, "structure": "One Zr lies 0.41 Å from a 6-fold site of Al, with 6 O at 2.03 to 2.18 Å and 1 Si at 2.52 Å. One Si lies on a 6-fold site of Al, with 3 O at 1.72 Å. Those two atoms are 2.52 Å apart.", "energy_eV": {"HSE06": -3740.626}, "of_which_Kumagai_Oba_correction_eV": 0, "nearest_atoms": ["Zr 0.00 0.00 1.26", "Si 0.00 0.00 -1.26", "O -0.88 1.33 -1.89", "O -0.71 -1.43 -1.89", "O 1.59 0.10 -1.89", "O 0.92 -1.63 0.46", "O 0.95 1.61 0.46", "O -1.87 0.02 0.46", "O -1.01 -1.46 2.52", "O 1.77 -0.15 2.52", "O -0.76 1.61 2.52"], "next_state_found": {"method": "HSE06", "higher_by_eV": {"HSE06": 1.68}, "net_spin_μB": 2, "structure": "One Si lies on a 6-fold site of Al, with 6 O at 1.64 to 1.94 Å. One Zr lies on a 6-fold site of Al, with 6 O at 2.10 to 2.24 Å and 1 Al at 2.71 Å. Those two atoms are 3.29 Å apart. Its largest moments, in μB, are 1.20 on Zr and 0.12 on O."}}, {"method": "HSE06", "charge": -1, "stable_for_fermi_levels_eV": null, "net_spin_μB": 1, "structure": "One Zr lies 0.38 Å from a 6-fold site of Al, with 6 O at 2.10 to 2.23 Å and 1 Si at 2.51 Å. One Si lies on a 6-fold site of Al, with 3 O at 1.74 to 1.76 Å. Those two atoms are 2.51 Å apart. Its largest moments, in μB, are 0.62 on Zr.", "energy_eV": {"HSE06": -3733.226}, "of_which_Kumagai_Oba_correction_eV": 0.025}, {"method": "HSE06", "charge": -2, "stable_for_fermi_levels_eV": [7.37, 7.68], "net_spin_μB": 0, "structure": "One Si lies 0.64 Å from a 6-fold site of Al, with 3 O at 1.93 Å and 1 Al at 2.37 Å. One Zr lies 0.57 Å from a 6-fold site of Al, with 6 O at 1.99 to 2.25 Å. Those two atoms are 2.71 Å apart. Of the host's other atoms, these have drawn apart: Al–O from 1.97 to 2.69 Å, Al–O from 1.97 to 2.69 Å and Al–O from 1.97 to 2.69 Å.", "energy_eV": {"HSE06": -3725.883}, "of_which_Kumagai_Oba_correction_eV": 0.267, "nearest_atoms": ["Si 0.00 0.00 1.36", "Zr 0.00 0.00 -1.36", "O 1.92 -0.12 1.54", "O -1.07 -1.60 1.54", "O -0.85 1.73 1.54", "O -1.88 -0.01 -0.70", "O 0.93 1.63 -0.70", "O 0.95 -1.62 -0.70", "O -1.01 1.45 -2.75", "O -0.75 -1.60 -2.75", "O 1.76 0.15 -2.75", "Al 0.00 0.00 3.73"], "next_state_found": {"method": "HSE06", "higher_by_eV": {"HSE06": 0.2}, "net_spin_μB": 0, "structure": "One Si lies 0.99 Å from a 6-fold site of Al, with 3 O at 1.86 to 1.99 Å and 1 Al at 2.42 Å. One Zr lies 0.46 Å from a 6-fold site of Al, with 7 O at 1.91 to 2.80 Å. Those two atoms are 2.60 Å apart."}}, {"method": "HSE06", "charge": -3, "stable_for_fermi_levels_eV": [7.68, 7.73], "net_spin_μB": 1, "structure": "One Si lies between the sites, with 3 O at 1.73 to 2.02 Å. One Zr lies 0.36 Å from a 6-fold site of Al, with 6 O at 1.98 to 2.27 Å and 1 Si at 2.48 Å. A 6-fold site of Al is empty, 1.23 Å from the Si and 2.45 Å from the Zr. Those two atoms are 2.48 Å apart. Of the host's other atoms, these have drawn apart: O–Al from 1.97 to 2.81 Å. Its largest moments, in μB, are 0.30 on Zr, 0.19 on Si and 0.15 on Al.", "energy_eV": {"HSE06": -3718.203}, "of_which_Kumagai_Oba_correction_eV": 0.995, "nearest_atoms": ["Si -0.08 -0.52 0.87", "Zr 0.04 1.47 -0.60", "O -1.47 0.28 0.23", "O -0.95 -2.32 0.59", "O 0.92 0.24 -1.88", "O 1.85 -1.10 0.66", "O 0.81 -2.32 -1.74", "O -1.79 1.94 -1.65", "O 1.76 1.94 0.66", "O -1.52 -1.03 -1.85", "O -0.77 3.11 0.66", "O 1.06 3.23 -1.62", "Al -0.03 -0.89 3.26", "Al 0.05 -1.01 -2.83", "Al 0.07 1.80 2.02"], "next_state_found": {"method": "HSE06", "higher_by_eV": {"HSE06": 0.32}, "net_spin_μB": 1, "structure": "One Si lies 0.87 Å from a 6-fold site of Al, with 3 O at 1.92 to 2.01 Å and 1 Al at 2.37 Å. One Zr lies 0.41 Å from a 6-fold site of Al, with 6 O at 1.93 to 2.40 Å and 1 Si at 2.51 Å. Those two atoms are 2.51 Å apart. Its largest moments, in μB, are 0.50 on Zr and 0.16 on Si."}}, {"method": "HSE06", "charge": -4, "stable_for_fermi_levels_eV": [7.73, 8.11], "net_spin_μB": 0, "structure": "One Si lies between the sites, with 2 O at 1.75 to 2.25 Å. One Zr lies 0.34 Å from a 6-fold site of Al, with 6 O at 2.02 to 2.28 Å and 1 Si at 2.35 Å. A 6-fold site of Al is empty, 1.23 Å from the Si and 2.48 Å from the Zr. Those two atoms are 2.35 Å apart. Of the host's other atoms, these have drawn apart: O–Al from 1.97 to 2.87 Å.", "energy_eV": {"HSE06": -3710.477}, "of_which_Kumagai_Oba_correction_eV": 2.005, "nearest_atoms": ["Si -0.09 -0.44 0.82", "Zr 0.05 1.45 -0.56", "O -1.55 0.27 0.15", "O 0.92 0.25 -1.93", "O -1.05 -2.51 0.60", "O 0.82 -2.36 -1.73", "O 1.82 1.87 0.63", "O -1.78 1.91 -1.66", "O 2.04 -1.14 0.67", "O -0.79 3.11 0.66", "O -1.51 -1.10 -1.86", "O 1.09 3.19 -1.62", "Al -0.04 -0.93 3.17", "Al 0.04 1.72 2.05", "Al 0.07 -1.05 -2.80"], "next_state_found": {"method": "HSE06", "higher_by_eV": {"HSE06": 0.86}, "net_spin_μB": 2, "structure": "One Si lies 0.90 Å from a 6-fold site of Al, with 3 O at 1.77 to 2.30 Å. One Zr lies on a 6-fold site of Al, with 6 O at 2.16 to 2.25 Å, 1 Si at 2.40 Å and 2 Al at 2.61 to 2.75 Å. Those two atoms are 2.40 Å apart. Of the host's other atoms, these have drawn apart: Al–O from 1.97 to 2.59 Å. Its largest moments, in μB, are 0.71 on Zr, 0.48 on Si and 0.10 on Al."}}, {"method": "HSE06", "charge": -5, "stable_for_fermi_levels_eV": null, "net_spin_μB": 1, "structure": "One Si lies 0.83 Å from a 6-fold site of Al, with 2 O at 1.85 to 2.13 Å and 1 Al at 2.39 Å. One Zr lies on a 6-fold site of Al, with 6 O at 2.16 to 2.23 Å, 1 Si at 2.45 Å and 2 Al at 2.62 to 2.70 Å. Those two atoms are 2.45 Å apart. Of the host's other atoms, these have drawn apart: Al–O from 1.97 to 2.66 Å, O–Al from 1.97 to 2.59 Å, Al–O from 1.97 to 2.84 Å and Al–O from 1.97 to 2.78 Å. Its largest moments, in μB, are 0.56 on Zr and 0.11 on Al.", "energy_eV": {"HSE06": -3701.195}, "of_which_Kumagai_Oba_correction_eV": 3.212}], "search": {"charges_tried": [-6, -5, -4, -3, -2, -1, 0, 1, 2], "r2SCAN_relaxations_in_the_small_cell": 515, "r2SCAN_relaxations_in_the_main_cell": 58, "HSE06_relaxations": 27}, "host_crystal": {"lattice": "relaxed in r²SCAN", "primitive_cell_Å": ["-4.7587 0.0000 0.0000", "2.3794 -4.1212 0.0000", "-2.3794 1.3737 4.3315"], "atoms_Å": ["Al -4.7587 0.0000 1.9243", "Al 0.0000 -2.7474 2.4072", "Al -2.3794 -1.3737 0.2415", "Al -2.3794 -1.3737 4.0901", "O -3.3008 0.0000 3.2487", "O -1.4579 -2.7474 1.0829", "O -3.1083 -2.8586 3.2487", "O -1.6504 0.1112 1.0829", "O -0.7289 -1.2626 3.2487", "O -4.0298 -1.4849 1.0829"], "static_permittivity_in_r2SCAN_xx_yy_zz": [9.3, 9.3, 11.3], "supercells": {"small": {"atoms": 80, "nearest_image_Å": 9.5}, "main": {"atoms": 190, "nearest_image_Å": 12.7, "matrix": [[-2, -3, -1], [0, 2, -1], [3, 0, -1]], "k_point": [0.23, -0.23, -0.25]}, "large": {"atoms": 380, "nearest_image_Å": 16.1}}}, "notes_on_the_results": {"notes_with_values_in_HSE06_unless_they_name_another_method": ["Si_Al–Zr_Al(-3) has more electrons than such parts usually hold, near the conduction band, so some may be the host's own.", "Si_Al–Zr_Al(-4) has more electrons than such parts usually hold, near the conduction band, so some may be the host's own.", "Si_Al(-2) has more electrons than such parts usually hold, near the conduction band, so some may be the host's own.", "Si_Al(-3) has more electrons than such parts usually hold, near the conduction band, so some may be the host's own.", "Zr_Al(-3) has a state in which atoms of the host have left their sites to take the further electrons, which isn't counted. It would lie under the more positive charges for a Fermi level above 8.06 eV.", "Zr_Al(-2) has a state in which atoms of the host have left their sites to take the further electrons, which isn't counted. It would lie under the more positive charges for a Fermi level above 8.03 eV."]}, "run_times": ["search of many r²SCAN relaxations, four at a time, in the small cell, 13 runs (80 atoms): 463 to 2,206 s each on 16 vCPUs (AMD EPYC, Intel Xeon).", "r²SCAN relaxation, in the main cell, 60 runs: 32 to 334 s each on 8 vCPUs (AMD EPYC, Intel Xeon).", "HSE06 band edges, in the primitive cell (10 atoms): 9 s on 32 vCPUs (AMD EPYC).", "r²SCAN band edges, in the primitive cell, 2 runs (10 atoms): 8 to 29 s each on 32 vCPUs (AMD EPYC).", "HSE06 relaxation, in the main cell, 28 runs: 5 to 18 s each on one H100.", "r²SCAN relaxation, in the large cell: 32 s on 32 vCPUs (AMD EPYC).", "r²SCAN relaxation, in the large cell, 6 runs: 6 to 9 s each on one H100.", "PBE0 relaxation, in the main cell, 7 runs: 5 to 10 s each on one H100.", "PBE0 band edges, in the primitive cell (10 atoms): 10 s on 32 vCPUs (AMD EPYC)."]}